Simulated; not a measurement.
{"formula": "Sc6Fe2Ga", "space_group": "Immm", "property": "orbital make-up of the electronic states", "method": {"name": "r²SCAN, with Löwdin's projections of the states", "program": "our DFT code", "known_error": "In our tests on 61 crystals, our DFT code and VASP agreed within 0.05 eV on a centre and 1 point on a share nine times in ten, but another choice of orbitals often changes a share by 10 to 60% of itself, and typically moves a centre by 0.1 eV, or by 0.3 for an early metal's d and 0.7 for a metal's p."}, "notes": ["Our DFT code projects the states on free atoms' orbitals, made orthogonal by Löwdin's method, and our own script averages over energy, so counts and shares are approximate.", "A shell's centre is the mean energy of the middle 80% of its filled states, over all its element's atoms, and its marks are the means around their 10% and 90% points. Its count includes its share of the bonds, so a formally empty shell has one too.", "Energies are from the Fermi level, and states are counted down to −12 eV, or −17 for Sc 3d, Ga 4s and Ga 4p. A shell may have gaps between its marks, so its centre is a mean and needn't be a level. Weight in a distant band can pull a mark far out, and the centre too.", "Densities of states are of both spins, and are converged to about 5%, except beside narrow peaks and in dips. Those at the Fermi level are averaged over about 0.1 eV, so beside a steep edge they take in its tail.", "The rest of the states lies in shells that aren't named, such as most elements' outer s, or in no orbital, as between the atoms. Most metals' empty p shells aren't projected on, so their neighbours' counts and shares take in part of that weight.", "The d shell of Sc is wide enough to take in part of the neighbours' states, so its weight in the filled states and at the Fermi level can be too high.", "The remaining notes are on the crystal's structure and ground state.", "r²SCAN puts the magnetic metals Cr, Fe and Co too low in energy beside many of their compounds, so one that has been made can seem unstable, most of all where that element is among its competing phases.", "r²SCAN can give a metal moments that are too large, or that the real one lacks, and can choose the wrong order."], "values": {"filled_shells": {"Sc 3d": {"electrons_per_atom": 1.8, "centre_eV": -1.35, "lower_mark_eV": -3.2, "upper_mark_eV": -0.2}, "Fe 3d": {"electrons_per_atom": 6.9, "centre_eV": -2.31, "lower_mark_eV": -3.6, "upper_mark_eV": -0.9}, "Ga 4s": {"electrons_per_atom": 1.3, "centre_eV": -6.34, "lower_mark_eV": -7.1, "upper_mark_eV": -3.5}, "Ga 4p": {"electrons_per_atom": 2.9, "centre_eV": -1.91, "lower_mark_eV": -3.7, "upper_mark_eV": -0.7}}, "states_at_the_fermi_level_per_eV_per_atom": 0.78, "mean_states_per_eV_per_atom_in_ranges_from_the_fermi_level": {"−1.5 to 0 eV": 0.96, "−0.3 to 0 eV": 0.85, "0 to 0.3 eV": 0.86, "0 to 1.5 eV": 1.26}, "shares_at_the_fermi_level_percent": {"Sc 3d": 64, "Fe 3d": 17, "Ga 4p": 3, "the rest": 16}, "states_at_the_fermi_level_per_eV_per_atom_of_its_element": {"Sc 3d": 0.75, "Fe 3d": 0.6, "Ga 4s": 0.026, "Ga 4p": 0.2}}, "structure": {"cell": {"a": 8.8, "b": 8.92, "c": 9.219}, "sites": [["Sc", "8l", 0, 0.2079, 0.1819], ["Sc", "8m", 0.2962, 0, 0.2403], ["Sc", "8n", 0.3168, 0.2782, 0], ["Fe", "4e", 0.1291, 0, 0], ["Fe", "4i", 0, 0, 0.3822], ["Ga", "2b", 0, 0.5, 0.5], ["Ga", "2d", 0.5, 0, 0.5]], "relaxed_in": "r²SCAN", "starting_structure": "a calculated one from the Alexandria database"}, "ground_state": {"method": "r²SCAN", "program": "our DFT code", "energy_above_hull_meV_per_atom": 54, "magnetic_order": "ferromagnetic"}, "notes_on_the_results": {"notes": ["Within 1.5 eV of the Fermi level the density of states, per eV and atom and averaged over about 0.1 eV, is highest (1.92) at +1.10 eV. Within 1.5 eV of the Fermi level it is lowest (0.70) at −0.60 eV."]}, "run_times": {"this_property": ["Our DFT code, r²SCAN single point with density of states (18 atoms, 6×6×6 k-mesh, 11×11×11 k-mesh for the density of states, spin-polarised): 4.7 min on 16 vCPUs (Intel Xeon)."]}}